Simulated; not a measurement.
{"formula": "CaCu", "space_group": "P2_1/m", "property": "Bader charges", "method": {"name": "r²SCAN, with Bader's analysis of the density", "program": "our DFT code", "known_error": "In our tests on over 100 crystals, our DFT code's and VASP's mean charges of an element differed by 0.01 e in the median, and by about 0.3 e at most, in perchlorates, where our DFT code's match a calculation with all the electrons."}, "notes": ["A Bader charge is not an oxidation state: in a salt it's usually smaller, and in an alloy it also counts how the atoms share the space.", "Our own script averages the atoms' charges, and gives any maximum of the density on a bond between two like atoms of a non-metal or metalloid to those atoms.", "Electrons between the atoms, as in an electride, count as an atom's unless the density has a maximum there."], "values": {"mean_charges_e": {"Ca": 1.3, "Cu": -1.3}, "mean_basin_volumes_Å3": {"Ca": 16.3, "Cu": 30.8}}, "structure": {"cell": {"a": 5.758, "b": 4.228, "c": 19.425, "beta": 94.47}, "sites": [["Ca", "2e", 0.0505, 0.25, 0.1716], ["Ca", "2e", 0.4347, 0.25, 0.7718], ["Ca", "2e", 0.6418, 0.25, 0.5719], ["Ca", "2e", 0.7399, 0.25, 0.972], ["Ca", "2e", 0.8498, 0.25, 0.3714], ["Cu", "2e", 0.1027, 0.25, 0.5115], ["Cu", "2e", 0.2481, 0.25, 0.9114], ["Cu", "2e", 0.3104, 0.25, 0.3113], ["Cu", "2e", 0.5574, 0.25, 0.1113], ["Cu", "2e", 0.8956, 0.25, 0.7115]], "relaxed_in": "r²SCAN", "starting_structure": "a calculated one from the Materials Project"}, "ground_state": {"method": "r²SCAN", "program": "our DFT code", "energy_above_hull_meV_per_atom": 0, "magnetic_order": "none"}, "run_times": {"this_property": ["Our DFT code, r²SCAN single point with Bader charges (20 atoms, 196 k-points): 39 s on 16 vCPUs (AMD EPYC)."]}}